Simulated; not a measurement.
{"formula": "LiScGeO4", "space_group": "Pnma", "property": "band gap", "method": {"name": "HSE06, without phonons or spin–orbit coupling, but for the values that name the coupling", "program": "dft"}, "notes": ["Coordinates of k are in the reciprocal axes of the conventional cell."], "structure": {"cell": {"a": 10.653, "b": 5.992, "c": 4.963}, "sites": [["Li", "4a", 0, 0, 0], ["Sc", "4c", 0.2285, 0.25, 0.4966], ["Ge", "4c", 0.4105, 0.25, 0.052], ["O", "4c", 0.0585, 0.25, 0.2982], ["O", "4c", 0.4037, 0.25, 0.7047], ["O", "8d", 0.1723, 0.5296, 0.7155]], "relaxed_in": "r²SCAN", "starting_structure": "a calculated one from the Materials Project"}, "values": {"band_gap_eV": 5.96, "gap_type": "direct", "valence_top_at": "Γ", "conduction_bottom_at": "Γ", "least_direct_gap_eV": 5.96, "band_gap_with_spin_orbit_eV": 5.96}, "ground_state": {"method": "r²SCAN", "program": "dft", "energy_above_hull_meV_per_atom": 5, "band_gap_eV": 4.79, "magnetic_order": "none"}, "notes_on_the_results": {"notes": ["The valence bands are as high at a point near k = (0.33, 0, 0), to within 0.01 eV.", "Spin–orbit coupling doesn't change the gap in r²SCAN on this structure, and so is taken not to change HSE06's."], "on_the_method": {"known_error": "In our tests on crystals other than halides to which it gave 4 to 6 eV, HSE06 missed 14 measured band gaps by 0.4 eV on average, nearly always too narrow, and 28 edges of absorption by as much, either way."}}, "run_times": {"this_property": ["HSE06 single point with band energies (28 atoms, 18 k-points, bands at 7 k-points): 36 s on 16 vCPUs (AMD EPYC).", "r²SCAN+SOC single point with band energies (28 atoms, 36 k-points, with a search for the band edges over many further k-points): 18 s on 16 vCPUs (AMD EPYC).", "Together these used 14 vCPU-minutes.", "Of these, the runs added for a study of the band edges with spin–orbit coupling (methods run: r²SCAN+SOC) used 4.8 vCPU-minutes.", "A calculation may also rest on runs that weren't added for it."]}}